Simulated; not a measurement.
{"formula": "Sr3Ta2O8", "space_group": "C2/c", "property": "effective masses", "method": {"name": "r²SCAN without spin–orbit coupling or phonons, as the bare bands' conductivity masses, averaged over each edge's carriers at 300 K", "program": "The DFT code and BoltzTraP2 26.3.1"}, "notes": ["A carrier's mass is the harmonic mean over directions.", "The distance to the next band is the least at one k-point, among the states within 0.1 eV of the edge.", "Spin–orbit coupling on its heavy atoms can change the masses markedly.", "Values are capped at 50 mₑ. A heavier mass is only rough, and the interpolation's noise can make it far too light.", "Coordinates of k are in the reciprocal axes of the conventional cell.", "The remaining notes are on the crystal's structure and ground state.", "In a wide-gap oxide of Ti, V, Nb, Ta, Mo or W, the gap in r²SCAN is typically 0 to 15% below the measured edge of absorption, by our tests."], "caution": "Some of these results are doubtful; see the notes after them.", "structure": {"cell": {"a": 9.884, "b": 9.082, "c": 9.61, "beta": 112.72}, "sites": [["Sr", "4e", 0, 0.2393, 0.25], ["Sr", "8f", 0.1845, 0.0534, 0.0027], ["Ta", "8f", 0.0668, 0.357, 0.6228], ["O", "8f", 0.0467, 0.4499, 0.4134], ["O", "8f", 0.0552, 0.1774, 0.5208], ["O", "8f", 0.1199, 0.2914, 0.8459], ["O", "8f", 0.2311, 0.0886, 0.297]], "relaxed_in": "r²SCAN", "starting_structure": "a calculated one from the Alexandria database"}, "values": {"electron_mass_mₑ": 3.2, "electron_masses_by_direction_mₑ": {"along b": 2.2, "at 9° from the normal to the bc plane": 3.6, "at 9° from c": 4.8}, "electron_density_of_states_mass_mₑ": 4.4, "effective_density_of_conduction_states_at_300_K_per_cm3": 2.3e+20, "conduction_bottom_at": "near k = (0, 0.42, 0)", "distance_to_the_next_conduction_band_eV": 0.05, "hole_mass_mₑ": 8.5, "hole_masses_by_direction_mₑ": {"at 4° from [101]": 3.4, "at 2° from [10−1]": 19, "along b": "over 50"}, "hole_density_of_states_mass_mₑ": 12, "effective_density_of_valence_states_at_300_K_per_cm3": 1e+21, "valence_top_at": "Γ", "distance_to_the_next_valence_band_eV": 0.02}, "ground_state": {"method": "r²SCAN", "program": "dft", "energy_above_hull_meV_per_atom": 68, "magnetic_order": "none"}, "notes_on_the_results": {"notes": ["The valence band comes within 0.02 eV of its top at a point near k = (0, 0.42, 0) too.", "Holes, whose edge lies at Γ: 3.40 mₑ at 4° from [101], 19.3 at 2° from [10−1] and 160 along b, with a harmonic mean of 8.52. Their band comes within 0.02 eV of that edge at a point near k = (0, 0.42, 0), where the gap counts as direct. Their density-of-states mass, with all bands and valleys, is 11.7 mₑ. At the edge's own wavevector, the next band lies 0.18 eV lower. Among the states within 0.1 eV of the edge, that vertical distance falls to about 0.02 eV."], "on_the_method": {"known_error": "We have no test on bands as narrow as its electrons' and holes', whose masses depend strongly on the functional, and whose real carriers often hop as small polarons."}}, "run_times": {"this_property": ["r²SCAN single point with band energies, 6 runs (26 atoms, 30 k-points): from 10 s (bands at 22 k-points) to 47 s (bands at 320 k-points) on 16 vCPUs (AMD EPYC), summing to 3.2 min.", "r²SCAN single point with band energies (26 atoms, 30 k-points, bands at 2 k-points): 17 s on 4 vCPUs (AMD EPYC).", "BoltzTraP2, band interpolation and Boltzmann transport (26 atoms, 10 bands, 580 irreducible k-points): 23 s on 4 vCPUs (AMD EPYC).", "Together these used 53 vCPU-minutes."]}}